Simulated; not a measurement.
{"formula": "Y4ScIn2", "space_group": "R-3m", "property": "Bader charges", "method": {"name": "r²SCAN, with Bader's analysis of the density", "program": "our DFT code", "known_error": "In our tests on over 100 crystals, our DFT code's and VASP's mean charges of an element differed by 0.01 e in the median, and by about 0.3 e at most, in perchlorates, where our DFT code's match a calculation with all the electrons."}, "notes": ["Sites are numbered by element in the order of the structure's list, and are given only where an element's atoms differ by 0.05 e or more.", "A Bader charge is not an oxidation state: in a salt it's usually smaller, and in an alloy it also counts how the atoms share the space.", "Our own script averages the atoms' charges, and gives any maximum of the density on a bond between two like atoms of a non-metal or metalloid to those atoms.", "Electrons between the atoms, as in an electride, count as an atom's unless the density has a maximum there.", "The remaining notes are on the crystal's structure and ground state.", "r²SCAN can give a metal moments that are too large, or that the real one lacks, and can choose the wrong order."], "structure": {"cell": {"a": 5.314, "c": 24.581}, "sites": [["Y", "6c", 0, 0, 0.1336], ["Y", "6c", 0, 0, 0.3968], ["Sc", "3a", 0, 0, 0], ["In", "6c", 0, 0, 0.2648]], "relaxed_in": "r²SCAN", "starting_structure": "a calculated one from the Alexandria database"}, "values": {"mean_charges_e": {"Y": 1.1, "Sc": 0.92, "In": -2.67}, "charges_of_unlike_sites_e": {"Y1": 0.98, "Y2": 1.23}, "mean_basin_volumes_Å3": {"Y": 22.7, "Sc": 18.0, "In": 45.8}}, "ground_state": {"method": "r²SCAN", "program": "our DFT code", "energy_above_hull_meV_per_atom": 94, "magnetic_order": "ferromagnetic"}, "run_times": {"this_property": ["Our DFT code, r²SCAN single point with Bader charges (7 atoms, 1,024 k-points, spin-polarised): 66 s on 16 vCPUs (Intel Xeon)."]}}